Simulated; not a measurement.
{"material": "amorphous Al₀.₉Mg₀.₁O₁.₄₅ on Ge", "family": "amorphous insulators on silicon, germanium and other cubic channels", "design": {"channel": "Ge", "host": "Al", "guest": "Mg", "share": 0.1, "nitrogen": 0}, "what": "one cell of amorphous Al₀.₉Mg₀.₁O₁.₄₅", "formula": "Al46Mg5O74", "method": "Quenched from the melt with the learned potential PET-MAD, which also gave the vibrations, and relaxed with its cell in r²SCAN (our DFT code). The gap with vibrations is from one snapshot, so its difference from the gap at rest is noisy. A gap is at Γ. It passes over one filled level for every 20 anions, and up to as many empty ones that are spread over fewer than ten atoms. Our DFT code is version 0.2.0, and VASP is version 6.6.1, in our patched build r10. PET-MAD gives forces in two ways, as the gradient of its energy and by a quicker direct prediction, which needn't agree with it. This cell was quenched with the gradient, and the glasses in the method's own check against measurements with the direct forces. The optical permittivity is from r²SCAN in VASP.", "check_against_measurements": {"summary": "This method failed its check, against internal photoemission from one group on 12 channels and photoemission from seven groups on silicon. Between channels, a change in the insulator's conduction edge over the channel's valence edge was 0.68 eV off (root mean square), where 0.5 was allowed and predicting no change gives 0.70. A change of insulator was 0.69 eV off for electrons, against 0.64, and 0.87 for holes, against 0.92. Without silica, both were about twice as far off as predicting no change. Against internal photoemission, the conduction edges of insulators other than silica lay 0.5 eV too low on silicon, on average, and 0.5 eV too high on germanium. Barriers for holes were 0.7 eV too high on average, and Al₂O₃'s and HfO₂'s on silicon 0.9 to 2.3 eV too high. Nine of the alloy channels weren't compared, SiGe among them. The channel's gap, which the barrier for electrons subtracts, is unchecked, as are the density, the permittivity and the bonds.", "properties": {}}, "caveats": ["By our own rule, a cell is partly crystallised if its cations' strongest Bragg peak is over half a perfect crystal's. Glassy ones have 0.15 to 0.4 of it, and some lie between.", "The hybrid's gaps of these glasses can miss those of real films by about 2 eV either way. Silica's is 9.9 eV against a measured 8.9 (Afanas'ev and Stesmans, 2000)."], "quench_ps": 13.8, "partly_crystallised": false, "density_g_cm3": 3.049, "optical_permittivity_zz": 2.732, "gap_ev": {"r2scan": 4.459, "hse06": 5.528, "dielectric_dependent_pbe0": 7.437, "dielectric_dependent_pbe0_with_vibrations": 7.075}, "cations": {"Al": {"anions_around": 4.543, "median_bond_angstrom": 1.807}, "Mg": {"anions_around": 5.2, "median_bond_angstrom": 2.074}}, "largest_force_left_ev_angstrom": 0.053, "structure_from_learned_potential": {"lattice_angstrom": [[11.146, 0.0, 0.0], [0.0, 11.146, 0.0], [0.0, 0.0, 11.146]], "sites_fractional": [["O", 0.1734, 0.4691, 0.3075], ["O", 0.6717, 0.8634, 0.3207], ["Al", 0.5198, 0.4301, 0.3489], ["O", 0.8904, 0.2211, 0.5703], ["Al", 0.9127, 0.398, 0.014], ["O", 0.7778, 0.6286, 0.3447], ["O", 0.6611, 0.0761, 0.9239], ["Al", 0.8574, 0.3592, 0.6563], ["Al", 0.7153, 0.2912, 0.2093], ["O", 0.4136, 0.2102, 0.5261], ["O", 0.4988, 0.6298, 0.6016], ["O", 0.2061, 0.3885, 0.5769], ["Al", 0.927, 0.2131, 0.4031], ["Al", 0.1427, 0.6217, 0.3447], ["O", 0.3359, 0.9887, 0.4097], ["Al", 0.7666, 0.815, 0.8612], ["O", 0.3205, 0.8598, 0.1557], ["Mg", 0.6534, 0.8025, 0.1369], ["O", 0.9913, 0.0674, 0.418], ["Al", 0.0073, 0.7969, 0.8757], ["O", 0.8102, 0.7147, 0.1085], ["O", 0.9361, 0.9808, 0.6607], ["O", 0.3966, 0.3037, 0.0055], ["Al", 0.2692, 0.5756, 0.8993], ["O", 0.5546, 0.9533, 0.1027], ["O", 0.3804, 0.113, 0.1965], ["Al", 0.113, 0.9546, 0.6978], ["O", 0.623, 0.5435, 0.9887], ["O", 0.0051, 0.6628, 0.2802], ["O", 0.243, 0.2287, 0.3895], ["O", 0.0382, 0.6906, 0.9891], ["Al", 0.6837, 0.197, 0.8252], ["Al", 0.9738, 0.2123, 0.1098], ["O", 0.6233, 0.1333, 0.6806], ["O", 0.0288, 0.2094, 0.2494], ["O", 0.4223, 0.5346, 0.879], ["Al", 0.1403, 0.3123, 0.2978], ["Al", 0.9028, 0.9507, 0.086], ["O", 0.5222, 0.683, 0.1671], ["O", 0.2807, 0.7319, 0.573], ["Al", 0.8911, 0.6283, 0.9863], ["O", 0.8451, 0.4823, 0.9042], ["Al", 0.2618, 0.8592, 0.4708], ["Mg", 0.168, 0.0761, 0.4265], ["O", 0.2167, 0.1481, 0.9607], ["O", 0.0826, 0.7948, 0.7271], ["Al", 0.2228, 0.3186, 0.9973], ["O", 0.6883, 0.8812, 0.7393], ["Al", 0.42, 0.2672, 0.1588], ["O", 0.47, 0.7857, 0.7999], ["Al", 0.5773, 0.4927, 0.6396], ["O", 0.4315, 0.4659, 0.1932], ["Al", 0.538, 0.6544, 0.8913], ["Al", 0.7098, 0.0376, 0.3352], ["O", 0.716, 0.7003, 0.5491], ["O", 0.0982, 0.5942, 0.5103], ["O", 0.4206, 0.1876, 0.7946], ["O", 0.0148, 0.8884, 0.1758], ["O", 0.6306, 0.6062, 0.7691], ["O", 0.0132, 0.3951, 0.6908], ["O", 0.6109, 0.3303, 0.8746], ["Al", 0.3817, 0.7326, 0.2238], ["Al", 0.5877, 0.7525, 0.6605], ["O", 0.6493, 0.4372, 0.2357], ["O", 0.2452, 0.3162, 0.1659], ["O", 0.7177, 0.4224, 0.6941], ["Al", 0.0411, 0.443, 0.5302], ["Al", 0.4363, 0.3581, 0.8587], ["O", 0.9159, 0.5145, 0.1141], ["O", 0.4064, 0.75, 0.3826], ["O", 0.1859, 0.5691, 0.7572], ["Al", 0.3205, 0.337, 0.4832], ["Mg", 0.1652, 0.7878, 0.0715], ["O", 0.1611, 0.7892, 0.3708], ["Al", 0.3995, 0.9844, 0.1101], ["Al", 0.0189, 0.8173, 0.3113], ["Al", 0.3291, 0.8479, 0.8492], ["O", 0.8769, 0.471, 0.5322], ["O", 0.8324, 0.2876, 0.0989], ["O", 0.2779, 0.7294, 0.935], ["O", 0.908, 0.8344, 0.4233], ["Mg", 0.5599, 0.929, 0.8973], ["O", 0.2534, 0.6436, 0.2122], ["O", 0.2213, 0.489, 0.0222], ["Al", 0.9144, 0.968, 0.5079], ["Al", 0.4149, 0.134, 0.3675], ["O", 0.1524, 0.9502, 0.5469], ["Al", 0.4888, 0.2222, 0.6589], ["Al", 0.167, 0.4116, 0.7267], ["O", 0.3906, 0.9742, 0.9444], ["O", 0.545, 0.8842, 0.5715], ["O", 0.8713, 0.7033, 0.8398], ["Al", 0.1487, 0.6747, 0.6433], ["O", 0.7745, 0.0151, 0.1663], ["O", 0.1136, 0.9107, 0.9298], ["O", 0.4611, 0.2865, 0.321], ["O", 0.5594, 0.0644, 0.3676], ["O", 0.6393, 0.7801, 0.9504], ["O", 0.0712, 0.1027, 0.7734], ["O", 0.5982, 0.2128, 0.1392], ["O", 0.0251, 0.3376, 0.4159], ["Al", 0.6941, 0.4716, 0.8537], ["Al", 0.0878, 0.0649, 0.9279], ["Al", 0.3887, 0.637, 0.497], ["O", 0.0463, 0.3137, 0.0083], ["Al", 0.32, 0.0903, 0.8559], ["O", 0.8755, 0.8994, 0.9381], ["O", 0.7579, 0.0002, 0.4939], ["O", 0.972, 0.0831, 0.0302], ["O", 0.2684, 0.9681, 0.7596], ["O", 0.388, 0.4845, 0.4393], ["O", 0.8357, 0.2271, 0.7888], ["O", 0.2568, 0.3555, 0.8378], ["Al", 0.2681, 0.4853, 0.174], ["Al", 0.8708, 0.6185, 0.2182], ["O", 0.7793, 0.1992, 0.3285], ["Mg", 0.5066, 0.9006, 0.4032], ["Al", 0.9319, 0.1362, 0.7014], ["Al", 0.6556, 0.9871, 0.6181], ["Al", 0.6501, 0.0771, 0.0806], ["Al", 0.7591, 0.7744, 0.4147], ["Al", 0.5632, 0.5322, 0.1313], ["Al", 0.7551, 0.5523, 0.4829], ["O", 0.4764, 0.3798, 0.6879], ["O", 0.6203, 0.4668, 0.4774]]}, "structure_after_r2scan": {"lattice_angstrom": [[11.205, 0.151, 0.197], [0.151, 11.03, -0.087], [0.197, -0.087, 11.227]], "sites_fractional": [["O", 0.1806, 0.466, 0.3116], ["O", 0.6682, 0.8568, 0.3172], ["Al", 0.5357, 0.4256, 0.3692], ["O", 0.8914, 0.2237, 0.5729], ["Al", 0.9089, 0.3949, 0.0132], ["O", 0.7845, 0.6251, 0.3461], ["O", 0.6582, 0.0772, 0.9246], ["Al", 0.865, 0.3636, 0.6597], ["Al", 0.7135, 0.292, 0.2106], ["O", 0.4157, 0.2127, 0.522], ["O", 0.5053, 0.6351, 0.6042], ["O", 0.2125, 0.3917, 0.5692], ["Al", 0.9268, 0.2149, 0.4029], ["Al", 0.1453, 0.6219, 0.3472], ["O", 0.3359, 0.9919, 0.4103], ["Al", 0.7666, 0.8088, 0.8659], ["O", 0.3182, 0.8628, 0.1587], ["Mg", 0.6487, 0.7954, 0.14], ["O", 0.9942, 0.0667, 0.4237], ["Al", 0.0068, 0.7956, 0.8745], ["O", 0.8152, 0.7195, 0.1115], ["O", 0.8593, 0.9889, 0.6542], ["O", 0.3876, 0.2806, 0.9927], ["Al", 0.2676, 0.5733, 0.8976], ["O", 0.5542, 0.9535, 0.103], ["O", 0.3805, 0.1211, 0.1946], ["Al", 0.1399, 0.946, 0.7046], ["O", 0.62, 0.5426, 0.9918], ["O", 0.0114, 0.663, 0.2778], ["O", 0.2456, 0.2257, 0.3846], ["O", 0.0398, 0.6899, 0.9858], ["Al", 0.6812, 0.1974, 0.8253], ["Al", 0.974, 0.2113, 0.1117], ["O", 0.6327, 0.1356, 0.6802], ["O", 0.0261, 0.2092, 0.2497], ["O", 0.4218, 0.5311, 0.8796], ["Al", 0.1411, 0.3086, 0.2954], ["Al", 0.8998, 0.9475, 0.0868], ["O", 0.5166, 0.6775, 0.1752], ["O", 0.2798, 0.7341, 0.5739], ["Al", 0.8951, 0.627, 0.9865], ["O", 0.8423, 0.4815, 0.9078], ["Al", 0.2646, 0.8585, 0.4658], ["Mg", 0.1689, 0.0808, 0.439], ["O", 0.2016, 0.1492, 0.9434], ["O", 0.0791, 0.7978, 0.724], ["Al", 0.2166, 0.3162, 0.9914], ["O", 0.6839, 0.873, 0.7505], ["Al", 0.4185, 0.2755, 0.1504], ["O", 0.4719, 0.7853, 0.8074], ["Al", 0.5834, 0.4941, 0.6472], ["O", 0.4233, 0.4488, 0.1587], ["Al", 0.5355, 0.6524, 0.8957], ["Al", 0.7045, 0.039, 0.3262], ["O", 0.7213, 0.7021, 0.5507], ["O", 0.0993, 0.5971, 0.5104], ["O", 0.4245, 0.1836, 0.7844], ["O", 0.0131, 0.8876, 0.1748], ["O", 0.6303, 0.604, 0.7726], ["O", 0.0201, 0.3966, 0.6901], ["O", 0.606, 0.3318, 0.8769], ["Al", 0.3772, 0.7363, 0.2299], ["Al", 0.5918, 0.7575, 0.6653], ["O", 0.6405, 0.4389, 0.2417], ["O", 0.2363, 0.314, 0.1584], ["O", 0.7229, 0.4211, 0.6992], ["Al", 0.0477, 0.4432, 0.5302], ["Al", 0.4362, 0.3544, 0.8545], ["O", 0.9192, 0.5145, 0.1117], ["O", 0.4031, 0.759, 0.3881], ["O", 0.1896, 0.5716, 0.7549], ["Al", 0.327, 0.3406, 0.467], ["Mg", 0.1604, 0.7896, 0.0702], ["O", 0.1597, 0.7922, 0.3723], ["Al", 0.3996, 0.9859, 0.1151], ["Al", 0.0206, 0.8201, 0.3112], ["Al", 0.3328, 0.849, 0.8609], ["O", 0.8849, 0.4745, 0.5375], ["O", 0.8316, 0.2886, 0.1016], ["O", 0.2793, 0.7279, 0.9395], ["O", 0.9049, 0.8353, 0.4212], ["Mg", 0.5618, 0.9274, 0.8984], ["O", 0.2567, 0.6411, 0.2156], ["O", 0.2147, 0.4884, 0.0191], ["Al", 0.9001, 0.9736, 0.5017], ["Al", 0.4094, 0.1375, 0.3608], ["O", 0.1574, 0.9524, 0.5533], ["Al", 0.4946, 0.2197, 0.6501], ["Al", 0.1731, 0.4127, 0.7207], ["O", 0.3896, 0.9778, 0.952], ["O", 0.5633, 0.8918, 0.5758], ["O", 0.8766, 0.6985, 0.8406], ["Al", 0.1495, 0.6741, 0.6415], ["O", 0.7698, 0.0187, 0.1661], ["O", 0.1147, 0.9069, 0.926], ["O", 0.451, 0.2995, 0.3253], ["O", 0.5542, 0.0683, 0.3523], ["O", 0.6387, 0.7754, 0.9565], ["O", 0.049, 0.0734, 0.7627], ["O", 0.5966, 0.2199, 0.1392], ["O", 0.0294, 0.3343, 0.4185], ["Al", 0.6937, 0.4692, 0.8573], ["Al", 0.0782, 0.0611, 0.9193], ["Al", 0.3973, 0.6439, 0.5022], ["O", 0.0432, 0.3107, 0.0072], ["Al", 0.3282, 0.0963, 0.8624], ["O", 0.8739, 0.8969, 0.9393], ["O", 0.7496, 0.0059, 0.473], ["O", 0.9691, 0.08, 0.0316], ["O", 0.2813, 0.9676, 0.7656], ["O", 0.4, 0.4943, 0.4391], ["O", 0.8347, 0.2296, 0.7966], ["O", 0.2575, 0.3575, 0.8329], ["Al", 0.2643, 0.4827, 0.1673], ["Al", 0.8777, 0.6221, 0.2178], ["O", 0.7787, 0.2059, 0.329], ["Mg", 0.5111, 0.9094, 0.4136], ["Al", 0.9139, 0.1292, 0.6998], ["Al", 0.6846, 0.9856, 0.626], ["Al", 0.6457, 0.0785, 0.0801], ["Al", 0.7568, 0.7753, 0.4138], ["Al", 0.5548, 0.5261, 0.1319], ["Al", 0.7643, 0.5538, 0.4863], ["O", 0.4834, 0.3789, 0.6871], ["O", 0.6337, 0.4635, 0.4863]]}, "run_times": ["r²SCAN and HSE06 on the channel's crystal in our DFT code (8 atoms): 44 s on 16 vCPUs (Intel Xeon).", "melt and quench of the insulator on the channel with PET-MAD, 10 runs (256 atoms): 741 to 1,658 s each on 16 vCPUs (AMD EPYC, Intel Xeon).", "r²SCAN relaxation of the stack in our DFT code, 10 runs (256 atoms): 198 to 446 s each on 16 vCPUs (AMD EPYC, Intel Xeon).", "melt, quench and vibrations of the glass with PET-MAD, on its energy's gradient, 6 runs (125 atoms): 2,507 to 2,859 s each on 4 vCPUs (Intel Xeon).", "r²SCAN relaxation of the glass in our DFT code, 6 runs (125 atoms): 58 to 301 s each on 16 vCPUs (AMD EPYC, Intel Xeon).", "levels of the glass in our DFT code, once with HSE06 and twice with dielectric-dependent PBE0, 6 runs (125 atoms): 125 to 426 s each on 16 vCPUs (AMD EPYC, Intel Xeon)."]}